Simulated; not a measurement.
{"formula": "Zn2InGa6", "space_group": "P4/mmm", "property": "optical response and colour of a metal", "method": {"name": "r²SCAN", "program": "dft", "known_error": "In our tests on 21 metals, its reflectance near 633 nm missed the measured one by 4 percentage points in the median, but by 19 to 28 in copper, TiN and AuAl₂, and in an earlier test by 38 in VN."}, "notes": ["The spectrum is that of independent particles, without local fields or spin–orbit coupling. The free electrons' damping isn't calculated, but taken as 0.1 eV. The transitions between bands are smeared by 0.1 eV, and their lifetimes, which would smooth peaks and dips, are left out.", "A reflectance is a flat surface's at normal incidence, and the colour is that of its mirror reflection in daylight. They and ε are means over polarisations. The film is free-standing and has that mean ε, and the sunlight is AM1.5G. The sphere is far smaller than the wavelength, and a value for a range is a mean over photon energy.", "The lowest plasmon is taken as the first energy at which ε₁ rises through zero with an ε₂ under 2, or under 5 if that zero is sharp. The strongest peak of energy loss can lie far higher. Over 8 eV ε₁ often grazes zero, so the plasmon can be many eV wide, and another zero could have counted. Its energy hasn't been tested against measurement."], "values": {"unscreened_plasma_energy_of_free_electrons_eV": 9.59, "least_unscreened_plasma_energy_over_polarisations_eV": 8.48, "polarisation_of_plasmon_and_onset": "across c", "lowest_plasmon_eV": 13.05, "interband_onset_eV": null, "reflectance_percent": {"450 nm": 91, "550 nm": 90, "633 nm": 90, "650 nm": 89}, "permittivity_at_633_nm": {"ε1": -53, "ε2": 24}, "interband_ε2": {"0.5 eV": 188, "0.75 eV": 116, "1 eV": 77, "1.25 eV": 58, "1.5 eV": 43, "2 eV": 21, "3 eV": 5.5, "5 eV": 1.4}, "plasmonic_quality_−ε1/ε2_at_633_nm": 2.2, "colour_CIELAB": {"L*": 96, "a*": 0, "b*": 0, "C*": 0}, "sunlight_absorbed_by_an_opaque_piece_percent": 10, "daylight_through_a_10_nm_film_percent": 9, "width_of_hyperbolic_range_eV": 0.0, "absorption_of_a_small_sphere_in_water_um2_per_um3": {"400 to 700 nm": 2.8, "700 to 1350 nm": 0.9}, "mean_interband_ε2_from_800_to_2500_nm": 88}, "structure": {"cell": {"a": 3.923, "c": 10.726}, "sites": [["Zn", "2g", 0, 0, 0.1154], ["In", "1c", 0.5, 0.5, 0], ["Ga", "1b", 0, 0, 0.5], ["Ga", "1d", 0.5, 0.5, 0.5], ["Ga", "4i", 0, 0.5, 0.286]], "relaxed_in": "r²SCAN", "starting_structure": "a calculated one from the Alexandria database"}, "ground_state": {"method": "r²SCAN", "program": "dft", "energy_above_hull_meV_per_atom": 117, "magnetic_order": "none"}, "notes_on_the_results": {"notes": ["The free electrons' plasma energy is 9.59 eV (10.1 across c and 8.5 along c). The plasmon is given for light polarised across c, where the crystal conducts best. With the transitions between bands, the lowest plasmon lies at 13.05 eV, where that polarisation's ε₁ rises through zero and ε₂, with the free electrons' part, is 0.18.", "For light polarised across c, the ε₂ of the transitions between bands is already over 1 at 0.3 eV, the lowest energy that is looked at, so no onset is given. A clear window, in which it stays under 1 just above the plasmon, is looked for only where the plasmon lies under 5 eV.", "The absorption of a small sphere of it in water has no strong, clear peak between 0.5 and 5 eV, but rises to 37 μm² per μm³ by 5 eV. The sphere's plasmon needs ε₁ near −3.5 and a small ε₂."]}, "run_times": {"this_property": ["r²SCAN single point with independent-particle optics (9 atoms, 384 k-points, 192-point k-mesh for the optics, 110 bands, k·p interpolation between the k-points): 90 s on 4 vCPUs (Intel Xeon)."]}}